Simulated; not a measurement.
{"formula": "C8H14Cl2N2O2Pd", "space_group": "P-1", "property": "effective masses", "method": {"name": "r²SCAN+rVV10 without spin–orbit coupling or phonons, as the bare bands' conductivity masses, averaged over each edge's carriers at 300 K", "program": "The DFT code and BoltzTraP2 26.3.1"}, "notes": ["A carrier's mass is the harmonic mean over directions.", "The distance to the next band is the least at one k-point, among the states within 0.1 eV of the edge.", "A density-of-states mass gives the effective density of states at 300 K, and can lie under the conductivity mass where a band isn't parabolic.", "Values are capped at 50 mₑ. A heavier mass is only rough, and the interpolation's noise can make it far too light.", "Coordinates of k are in the reciprocal axes of the conventional cell.", "The remaining notes are on the crystal's structure and ground state.", "In a crystal of molecules, the gap in r²SCAN+rVV10 was typically 35 to 45% narrower than by G₀W₀ in our tests."], "structure": {"cell": {"a": 7.353, "b": 8.4, "c": 9.39, "alpha": 85.25, "beta": 81.33, "gamma": 84.96}, "sites": [["N", "2i", 0.0911, 0.7727, 0.0551], ["N", "2i", 0.3926, 0.2888, 0.5546], ["H", "2i", 0.0241, 0.2667, 0.7266], ["H", "2i", 0.0371, 0.4103, 0.171], ["H", "2i", 0.0884, 0.0568, 0.5829], ["H", "2i", 0.1484, 0.3386, 0.8543], ["H", "2i", 0.1823, 0.5029, 0.2699], ["H", "2i", 0.1697, 0.2952, 0.4372], ["H", "2i", 0.2834, 0.9506, 0.4896], ["H", "2i", 0.369, 0.8609, 0.8582], ["H", "2i", 0.3193, 0.6966, 0.7688], ["H", "2i", 0.3775, 0.1953, 0.3561], ["H", "2i", 0.3693, 0.8526, 0.2145], ["H", "2i", 0.414, 0.1819, 0.8919], ["H", "2i", 0.4764, 0.6536, 0.2097], ["H", "2i", 0.497, 0.6711, 0.88], ["Pd", "1a", 0, 0, 0], ["Pd", "1h", 0.5, 0.5, 0.5], ["C", "2i", 0.0115, 0.3247, 0.8276], ["C", "2i", 0.108, 0.5172, 0.177], ["C", "2i", 0.2268, 0.6847, 0.9926], ["C", "2i", 0.2356, 0.0592, 0.5439], ["C", "2i", 0.2894, 0.2155, 0.4582], ["C", "2i", 0.3623, 0.7317, 0.8679], ["C", "2i", 0.4071, 0.1937, 0.6673], ["C", "2i", 0.4992, 0.2203, 0.7912], ["O", "2i", 0.2457, 0.5331, 0.0472], ["O", "2i", 0.3285, 0.0558, 0.672], ["Cl", "2i", 0.1464, 0.0934, 0.1734], ["Cl", "2i", 0.2053, 0.6257, 0.5279]], "relaxed_in": "r²SCAN+rVV10", "starting_structure": "a measured one from the Crystallography Open Database"}, "values": {"electron_mass_mₑ": 18, "electron_masses_by_direction_mₑ": {"at 19° from b": 8.1, "at 20° from [11−1]": 39, "at 24° from a": "over 50"}, "electron_density_of_states_mass_mₑ": 10, "effective_density_of_conduction_states_at_300_K_per_cm3": 8.5e+20, "conduction_bottom_at": "zone-boundary point k = (0, 0.5, 0.5)", "distance_to_the_next_conduction_band_eV": 0.0, "hole_mass_mₑ": 37, "hole_masses_by_direction_mₑ": {"at 13° from [1−1−1]": 20, "at 24° from [01−1]": "over 50", "at 18° from a": "over 50"}, "hole_density_of_states_mass_mₑ": 15, "effective_density_of_valence_states_at_300_K_per_cm3": 1.4e+21, "valence_top_at": "zone-boundary point k = (0.5, 0, 0.5)", "distance_to_the_next_valence_band_eV": 0.07}, "ground_state": {"method": "r²SCAN+rVV10", "program": "dft", "energy_above_hull_meV_per_atom": 217, "magnetic_order": "none"}, "notes_on_the_results": {"notes": ["Electrons, whose edge lies at the zone-boundary point k = (0, 0.5, 0.5): 8.10 mₑ at 19° from b, 39.3 at 20° from [11−1] and 59 at 24° from a, with a harmonic mean of 18.1. Their density-of-states mass, with all bands and valleys, is 10.5 mₑ. At the edge's own wavevector, the next band lies 0.09 eV higher. Among the states within 0.1 eV of the edge, that vertical distance falls to zero.", "The valence band comes within 0.02 eV of its top at the zone-boundary point k = (0, 0.5, 0.5) too.", "Holes, whose edge lies at the zone-boundary point k = (0.5, 0, 0.5): 20.0 mₑ at 13° from [1−1−1], 58 at 24° from [01−1] and 75 at 18° from a, with a harmonic mean of 37.3. Their band comes within 0.02 eV of that edge at the zone-boundary point k = (0, 0.5, 0.5), where the gap counts as direct. Their density-of-states mass, with all bands and valleys, is 14.7 mₑ. At the edge's own wavevector, the next band lies 0.14 eV lower. Among the states within 0.1 eV of the edge, that vertical distance falls to about 0.07 eV.", "The remaining notes are on the crystal's structure and ground state.", "Its volume ends 6% smaller than in the measured structure from which it began. The calculation leaves out thermal and zero-point expansion."], "on_the_method": {"known_error": "We have no test on crystals of molecules or on bands as narrow as its electrons' and holes', whose masses depend strongly on the functional, and whose real carriers often hop as small polarons."}}, "run_times": {"this_property": ["r²SCAN+rVV10 single point with band energies, 4 runs (58 atoms, 3×3×3 k-mesh): from 23 s (bands at 56 k-points) to 76 s (bands at 320 k-points) on 16 vCPUs (Intel Xeon), summing to 3.9 min.", "BoltzTraP2, band interpolation and Boltzmann transport (58 atoms, 7 bands, 268 irreducible k-points): 4 s on 4 vCPUs (AMD EPYC).", "Together these used 63 vCPU-minutes."]}}